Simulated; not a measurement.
{"formula": "La6RuAu5", "space_group": "Immm", "property": "plasma frequency and Fermi velocity", "method": {"name": "r²SCAN", "program": "The DFT code and BoltzTraP2 26.3.1", "known_error": "In our tests on 28 metals, its plasma frequencies missed the measured ones by 13% in the median and were mostly too high, most of all in the magnets Fe and FeSn, at 1.7 and 2.6 times the measured."}, "notes": ["BoltzTraP2 interpolated the bands from 5617 irreducible k-points. The sums over the Fermi surface are at 300 K, without spin–orbit coupling. The plasma frequency is Drude's, unscreened. All electrons are taken to have one mean free path λ, which isn't calculated. Correlations that make electrons heavier are left out."], "values": {"plasma_frequency_eV": 3.48, "rms_fermi_velocity_1e5_m_per_s": 3.83, "resistivity_times_mean_free_path_1e-16_ohm_m2": 16.9, "lowest_plasma_frequency_eV": 3.29, "highest_plasma_frequency_eV": 3.62, "resistivity_times_mean_free_path_along_best_axis_1e-16_ohm_m2": 15.8, "resistivity_times_mean_free_path_along_worst_axis_1e-16_ohm_m2": 19.0}, "structure": {"cell": {"a": 5.247, "b": 7.445, "c": 15.925}, "sites": [["La", "4g", 0, 0.2312, 0], ["La", "8l", 0, 0.2602, 0.3428], ["Ru", "2b", 0, 0.5, 0.5], ["Au", "2c", 0.5, 0.5, 0], ["Au", "4i", 0, 0, 0.1854], ["Au", "4j", 0.5, 0, 0.3307]], "relaxed_in": "r²SCAN", "starting_structure": "a calculated one from the Alexandria database"}, "ground_state": {"method": "r²SCAN", "program": "dft", "energy_above_hull_meV_per_atom": 73, "magnetic_order": "none"}, "notes_on_the_results": {"notes": ["The plasma frequency is 3.62 eV along a, 3.54 along b and 3.29 along c, with a root mean square of 3.48. On their own k-mesh, these sums have 0.82 states per eV and atom at the Fermi level.", "The resistivity times λ is 15.8 × 10⁻¹⁶ Ω m² along a, 16.2 along b and 19.0 along c, with a harmonic mean of 16.9."]}, "run_times": {"this_property": ["r²SCAN single point with band energies, 18 runs (12 atoms, 144 k-points): from 15 s (bands at 50 k-points) to 86 s (bands at 936 k-points) on 16 vCPUs, summing to 15 min.", "BoltzTraP2, band interpolation and Boltzmann transport, 5 runs (12 atoms): from 3 s (8 bands, 50 irreducible k-points) to 26 s (9 bands, 2,044 irreducible k-points) on 4 vCPUs (AMD EPYC), summing to 47 s.", "BoltzTraP2, band interpolation and Boltzmann transport (12 atoms, 9 bands, 5,617 irreducible k-points): 94 s on 32 vCPUs (Intel Xeon).", "Together these used 4.8 vCPU-hours."]}}